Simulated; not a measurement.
{"formula": "Ni3Al4", "space_group": "Ia-3d", "property": "vacancy", "of": {"defect": "Ni vacancy", "charge": 0}, "method": {"name": "r²SCAN supercell, relaxed in a fixed cell", "program": "dft", "known_error": "In 25 pure metals the vacancy's energy was 0.3 eV from the measured one on average and up to 1.1 eV off; no alloy or metallic compound was checked, and of magnetic compounds only two oxides, whose O vacancies were 0.3 and 0.9 eV too high."}, "notes": ["It is in a supercell of 56 atoms that repeats every 9.8 Å.", "In the compound the chemical potential of Ni is at most its element's, and wherever it is lower, the vacancy costs less by as much."], "structure": {"cell": {"a": 11.317}, "sites": [["Ni", "48g", 0.125, 0.3688, 0.8812], ["Al", "16a", 0, 0, 0], ["Al", "48f", 0.0083, 0, 0.25]], "relaxed_in": "r²SCAN", "starting_structure": "a calculated one from the Materials Project"}, "values": {"formation_energy_with_its_atom_put_in_its_element_eV": 1.78, "the_same_with_no_atom_moved_eV": 1.93, "element_as": "ferromagnetic fcc Ni (space group Fm-3m)", "change_of_net_moment_muB": 0.0}, "ground_state": {"method": "r²SCAN", "program": "dft", "energy_above_hull_meV_per_atom": 0, "magnetic_order": "none"}, "notes_on_the_results": {"notes": ["Relaxing moves the nearest atoms: 8 Al by up to 0.10 Å inwards; 4 Ni by 0.04 Å outwards.", "A learned potential (PET-OMat) gave DFT its first guess, and found no other low minimum by pushing the atoms around this vacancy."]}, "run_times": {"this_property": ["The learned potential PET-OMat, relaxations of a supercell with a vacancy (55 atoms, 1 defect position): 31 s on 16 vCPUs (AMD EPYC).", "r²SCAN relaxation in a fixed cell, 2 runs (3×3×3 k-mesh, 4 steps): 33 s (56 atoms) and 35 s (55 atoms) on 16 vCPUs (AMD EPYC).", "r²SCAN single point, 5 runs: from 24 s (55 atoms, 3×3×3 k-mesh) to 1.9 min (55 atoms, 6×6×6 k-mesh) on 16 vCPUs (AMD EPYC), summing to 4.4 min.", "r²SCAN single point (56 atoms, 3×3×3 k-mesh): 18 s on 4 vCPUs (AMD EPYC).", "Together these used 98 vCPU-minutes.", "Its runs, timed or not, include those on the perfect crystal, but not any shared ones behind its element's energy."]}}